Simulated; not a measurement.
{"material": "amorphous SiO₂/largely crystalline HfO₂ with an oxide layer of 50% Be and 50% Nb, at 10.9×10¹⁴ cations/cm²", "family": "thinner and thicker dipole layers between amorphous silica and largely crystalline hafnia", "design": {"dopant": "Nb", "codopant": "Be", "share": 50, "cations": 12}, "added_cations_1e14_per_cm2": {"Be": 5.44, "Nb": 5.44}, "method": "Learned potentials made this structure. NEP89 quenched the two films, and PET-MAD relaxed them, and then, with every mass set to 25 u, melted the middle of the stack at 5000 K, held it at 3200 K for 4.5 ps, cooled it to 1400 K in 9 ps and then to 100 K, and relaxed it. r²SCAN at 500 eV (PAW, Γ point, dipole correction) then relaxed it for up to 12 steps, towards 0.12 eV/Å. Atoms tagged 0 stayed where the potentials put them, and those tagged 2 moved as one body. The undoped stacks' and crystalline oxides' values were calculated beforehand in the DFT code, with the same PAW files. A threshold shift is the vacuum step of a blank, which is the same stack with a layer of HfO₂, less this stack's. The blank's layer has as many cations as this one. What HSE06 adds to the blank is taken from a blank with eight. No cell was tested for whether bonds still join the silica to the hafnia.", "check_against_measurements": "At this dose the method failed its check. With La, Al and Y, mean shifts from the blank were 0.37 V off, where predicting no shift gives 0.29, though the three came out in the measured order. From the stack with no layer, which wasn't the check's zero, they were 0.20 V off. The measured values were interpolated or scaled from other doses, and the other elements and quantities are unchecked at this one. No measured shift was compared for Be. No measured shift was compared for Nb.", "limits": "There is no silicon channel, gate metal or fixed charge, and the layer was put at the interface by hand. The potentials have no explicit long-range electrostatics. PET-MAD's energies favour large dipoles more than r²SCAN's do, so it probably exaggerates differences between layers. The slab's free faces can set its gap. The melt's height is fixed by an assumed volume for each oxide, which the added thickness mostly repeats.", "note": "This is one small glass. Its step scatters from glass to glass by 0.6 to 1.2 V, depending on the layer, so only the mean of many is a prediction. A state's shares are as the DFT code divides it among the atoms, and another division would give other shares.", "zero_of_the_shifts": "The blank only adds HfO₂ to HfO₂, which should shift nothing, yet its vacuum step lies 0.41 ± 0.05 V from that of the stack with no layer, for an unknown cause. So the zero of these shifts is unsure by about that much, and those from the blank were mostly more negative than the measured ones. This layer's mean shift is negative from the blank and positive from the stack with no layer, so the calculation doesn't show which way it moves a threshold.", "threshold_shift_of_all_cells_V": {"mean": -0.128, "standard_error": 0.07, "cells": 126, "mean_from_the_stack_with_no_layer": 0.292}, "r2SCAN": {"vacuum_step_hafnia_less_silica_eV": -1.242, "slab_gap_eV": 3.158, "highest_filled_state_shares": {"O": 0.94, "Si": 0.0, "Hf": 0.04, "Be": 0.02, "Nb": 0.0}, "lowest_empty_state_shares": {"O": 0.33, "Si": 0.02, "Hf": 0.02, "Be": 0.01, "Nb": 0.63}, "threshold_shift_V": -0.307, "largest_force_left_eV_per_angstrom": 0.107, "dopants": {"Be": {"effective_coordination_number": 2.93, "oxygen_bond_angstrom": 1.539, "share_of_its_oxygens_on_Si": 0.29, "share_of_its_oxygens_on_Hf": 0.35}, "Nb": {"effective_coordination_number": 4.65, "oxygen_bond_angstrom": 1.92, "share_of_its_oxygens_on_Si": 0.26, "share_of_its_oxygens_on_Hf": 0.52}}, "Si_O_Si_bridges": 41, "oxygens_on_one_Si": 14, "O_O_bonds": 0}, "structure_from_the_learned_potentials": {"cell_angstrom": [10.5, 10.5, 30.0], "elements": "O Si O Si O O O Si O O Si Si O O Si Si O Si O Si O O O O O O Si O O Si Si O Si O O O O O O O O O Si O Si Si Si Si O O O O O O O O Si Si O O O O Si Si O O Si O O O O Si O O Hf O Hf O O O O O O O Hf Hf O Hf O O O O O O O O O O O Hf O Hf O O O Hf Hf O Hf O Hf O O O O Hf O O O O O Hf Hf Hf O Hf O Hf O O O O O Hf Hf O Hf Hf Hf O Hf O Hf O Be O Be O O O O Nb O O O Nb O Be O O O Nb O Nb O O Nb O Be O O Be O Be O Nb O", "tags": "100110101110011100010110001110011100100000011001011110001000101100111110121121111111111222122111222222212111222122212121222111112221211222211122111111111111111111111111111111111", "positions_angstrom": [[7.842, 0.032, 13.58], [8.084, 5.656, 6.744], [2.458, 1.23, 7.94], [0.419, 1.511, 12.473], [4.04, 5.955, 10.017], [4.621, 7.228, 5.649], [2.377, 3.039, 9.999], [8.967, 0.831, 7.328], [4.319, 6.807, 12.385], [5.698, 7.886, 10.32], [2.717, 3.287, 11.549], [7.81, 8.662, 6.945], [7.625, 8.585, 8.578], [8.506, 7.362, 10.604], [3.18, 6.234, 11.371], [6.486, 9.08, 9.66], [8.011, 5.58, 8.372], [2.859, 3.557, 5.911], [8.404, 7.239, 6.417], [7.945, 1.6, 13.203], [5.014, 1.647, 7.386], [9.72, 9.472, 11.131], [8.354, 4.657, 13.309], [6.356, 9.006, 6.313], [0.539, 3.223, 8.108], [4.599, 8.04, 8.112], [5.75, 2.751, 11.299], [8.748, 4.965, 10.771], [9.336, 1.902, 12.393], [5.016, 5.669, 6.063], [3.93, 6.607, 8.538], [7.166, 9.811, 10.967], [1.262, 7.384, 9.393], [2.629, 4.847, 11.948], [9.648, 1.973, 6.379], [4.716, 5.544, 7.641], [0.792, 0.739, 11.014], [10.43, 6.488, 9.096], [6.643, 5.344, 5.979], [5.637, 10.237, 8.902], [2.336, 6.854, 8.296], [2.965, 3.714, 7.522], [6.07, 1.26, 8.533], [6.315, 4.261, 11.451], [7.599, 4.162, 14.67], [10.417, 3.417, 6.59], [4.815, 8.59, 6.583], [0.732, 1.936, 15.481], [9.85, 0.458, 8.622], [6.679, 1.854, 12.234], [6.892, 6.532, 12.314], [1.563, 2.649, 12.459], [1.913, 7.155, 10.893], [3.967, 4.629, 5.316], [7.546, 1.38, 7.886], [0.984, 8.976, 9.188], [9.567, 1.618, 18.16], [3.644, 0.997, 6.798], [3.87, 9.921, 6.368], [9.304, 4.615, 6.359], [4.208, 2.709, 11.802], [1.226, 3.705, 5.607], [8.931, 6.114, 9.624], [7.622, 5.081, 11.937], [8.76, 9.914, 6.54], [3.258, 1.998, 5.551], [0.085, 10.193, 9.914], [6.279, 8.603, 13.44], [5.889, 2.266, 9.773], [9.055, 8.144, 13.66], [0.542, 1.063, 14.089], [2.073, 2.758, 8.474], [7.816, 2.373, 20.779], [3.267, 8.983, 22.862], [0.368, 3.623, 19.857], [8.59, 7.47, 20.985], [1.515, 7.869, 23.148], [1.315, 8.01, 21.031], [2.006, 2.747, 20.854], [6.815, 9.072, 19.156], [0.169, 9.379, 18.871], [9.187, 4.693, 20.616], [4.724, 2.842, 21.121], [0.109, 5.621, 18.734], [3.576, 1.434, 20.02], [3.482, 4.508, 20.745], [3.157, 6.032, 19.333], [10.266, 10.456, 24.251], [8.514, 4.054, 24.677], [5.013, 4.053, 24.684], [2.861, 9.917, 15.659], [8.517, 1.248, 24.626], [1.517, 9.308, 24.674], [4.725, 10.38, 20.737], [3.67, 3.408, 18.948], [6.553, 3.746, 18.087], [10.264, 8.984, 22.861], [8.514, 9.306, 24.677], [5.015, 6.496, 24.627], [3.266, 5.203, 24.253], [10.262, 1.206, 22.666], [3.267, 10.453, 24.253], [1.512, 6.498, 24.62], [8.56, 10.211, 20.916], [1.511, 1.249, 24.623], [10.494, 10.2, 20.664], [10.383, 6.481, 20.527], [2.092, 0.026, 20.612], [6.765, 10.454, 24.253], [3.268, 3.734, 22.862], [8.513, 2.618, 23.151], [2.17, 7.771, 16.635], [6.761, 3.735, 22.863], [3.267, 1.207, 22.671], [5.016, 9.304, 24.68], [6.497, 5.574, 17.107], [6.76, 6.457, 22.671], [4.473, 5.096, 17.012], [6.763, 8.985, 22.861], [3.098, 8.575, 18.657], [10.265, 6.456, 22.666], [8.514, 7.869, 23.15], [6.764, 5.203, 24.255], [1.64, 9.668, 17.534], [1.395, 5.089, 20.924], [6.703, 7.12, 20.299], [2.909, 0.732, 18.067], [3.271, 8.884, 20.594], [1.518, 4.056, 24.676], [3.266, 6.457, 22.669], [5.018, 1.247, 24.629], [2.347, 2.192, 15.791], [8.516, 6.495, 24.62], [10.312, 4.766, 16.895], [7.348, 4.085, 19.905], [10.266, 3.732, 22.861], [5.015, 7.867, 23.152], [1.517, 2.618, 23.149], [10.266, 5.204, 24.25], [7.55, 6.042, 18.756], [6.81, 0.598, 20.495], [4.96, 7.813, 21.049], [5.014, 2.616, 23.153], [6.764, 1.209, 22.669], [5.592, 7.027, 11.491], [0.066, 3.394, 15.443], [3.019, 8.385, 15.5], [4.186, 7.465, 15.1], [5.764, 5.238, 20.486], [5.318, 7.268, 17.919], [0.063, 1.189, 16.868], [2.973, 3.561, 17.14], [9.296, 3.249, 18.212], [9.994, 6.587, 16.111], [5.612, 1.48, 19.078], [9.352, 8.237, 15.617], [5.301, 0.418, 14.618], [7.936, 9.709, 18.156], [6.901, 7.096, 15.646], [8.193, 4.682, 16.098], [4.694, 2.425, 16.724], [4.317, 0.574, 16.159], [0.281, 9.275, 15.922], [8.29, 8.636, 11.987], [8.248, 0.71, 18.328], [10.409, 1.508, 19.6], [5.744, 6.962, 14.235], [1.293, 3.381, 18.052], [6.387, 10.082, 13.926], [5.306, 9.9, 17.108], [8.224, 8.946, 16.884], [5.74, 8.775, 18.036], [6.115, 4.907, 14.648], [5.594, 2.562, 18.024], [7.701, 2.538, 14.531], [3.402, 6.66, 17.655], [2.103, 5.214, 16.672]]}, "structure_after_r2SCAN": {"cell_angstrom": [10.5, 10.5, 30.0], "elements": "O Si O Si O O O Si O O Si Si O O Si Si O Si O Si O O O O O O Si O O Si Si O Si O O O O O O O O O Si O Si Si Si Si O O O O O O O O Si Si O O O O Si Si O O Si O O O O Si O O Hf O Hf O O O O O O O Hf Hf O Hf O O O O O O O O O O O Hf O Hf O O O Hf Hf O Hf O Hf O O O O Hf O O O O O Hf Hf Hf O Hf O Hf O O O O O Hf Hf O Hf Hf Hf O Hf O Hf O Be O Be O O O O Nb O O O Nb O Be O O O Nb O Nb O O Nb O Be O O Be O Be O Nb O", "tags": "100110101110011100010110001110011100100000011001011110001000101100111110121121111111111222122111222222212111222122212121222111112221211222211122111111111111111111111111111111111", "positions_angstrom": [[7.957, -0.214, 13.399], [8.084, 5.656, 6.744], [2.458, 1.23, 7.94], [0.516, 1.365, 12.339], [4.031, 5.925, 10.0], [4.621, 7.228, 5.649], [2.413, 3.036, 9.991], [8.967, 0.831, 7.328], [4.327, 6.771, 12.361], [5.721, 7.842, 10.312], [2.734, 3.245, 11.552], [7.81, 8.662, 6.945], [7.625, 8.585, 8.578], [8.499, 7.316, 10.578], [3.184, 6.2, 11.362], [6.473, 9.062, 9.651], [8.011, 5.58, 8.372], [2.859, 3.557, 5.911], [8.404, 7.239, 6.417], [8.028, 1.365, 13.04], [5.014, 1.647, 7.386], [9.768, 9.487, 11.082], [8.491, 4.405, 13.152], [6.356, 9.006, 6.313], [0.539, 3.223, 8.108], [4.599, 8.04, 8.112], [5.742, 2.612, 11.312], [8.8, 4.886, 10.685], [9.419, 1.704, 12.264], [5.016, 5.669, 6.063], [3.93, 6.607, 8.538], [7.184, 9.764, 10.94], [1.264, 7.381, 9.392], [2.658, 4.804, 11.948], [9.648, 1.973, 6.379], [4.716, 5.544, 7.641], [0.927, 0.698, 10.875], [10.43, 6.488, 9.096], [6.643, 5.344, 5.979], [5.637, 10.237, 8.902], [2.336, 6.854, 8.296], [2.965, 3.714, 7.522], [6.07, 1.26, 8.533], [6.373, 4.079, 11.413], [7.79, 3.847, 14.504], [10.417, 3.417, 6.59], [4.815, 8.59, 6.583], [0.979, 1.487, 15.231], [9.85, 0.458, 8.622], [6.714, 1.665, 12.156], [6.888, 6.29, 12.242], [1.557, 2.593, 12.422], [1.908, 7.124, 10.891], [3.967, 4.629, 5.316], [7.546, 1.38, 7.886], [0.984, 8.976, 9.188], [9.824, 1.132, 17.862], [3.644, 0.997, 6.798], [3.87, 9.921, 6.368], [9.304, 4.615, 6.359], [4.21, 2.626, 11.84], [1.226, 3.705, 5.607], [8.946, 6.087, 9.605], [7.68, 4.897, 11.848], [8.76, 9.914, 6.54], [3.258, 1.998, 5.551], [0.118, 10.191, 9.858], [6.412, 8.344, 13.367], [5.822, 2.232, 9.763], [9.189, 7.87, 13.463], [0.728, 0.664, 13.821], [2.073, 2.758, 8.474], [8.137, 1.845, 20.434], [3.575, 8.43, 22.485], [0.639, 3.092, 19.556], [8.887, 6.977, 20.63], [1.823, 7.316, 22.77], [1.623, 7.47, 20.666], [2.268, 2.189, 20.542], [7.084, 8.6, 18.849], [0.401, 8.821, 18.558], [9.463, 4.171, 20.304], [5.057, 2.317, 20.754], [0.349, 5.143, 18.392], [3.841, 0.924, 19.702], [3.808, 4.045, 20.402], [3.422, 5.613, 19.02], [10.574, 9.903, 23.873], [8.822, 3.5, 24.299], [5.321, 3.5, 24.306], [3.084, 9.435, 15.404], [8.825, 0.694, 24.248], [1.826, 8.754, 24.297], [5.0, 9.857, 20.379], [3.924, 2.927, 18.654], [6.807, 3.266, 17.835], [10.573, 8.43, 22.484], [8.822, 8.752, 24.299], [5.323, 5.943, 24.249], [3.575, 4.65, 23.875], [10.57, 0.653, 22.288], [3.575, 9.899, 23.876], [1.82, 5.944, 24.242], [8.835, 9.692, 20.546], [1.819, 0.696, 24.245], [10.766, 9.667, 20.351], [10.659, 5.971, 20.167], [2.372, -0.517, 20.218], [7.074, 9.901, 23.875], [3.576, 3.18, 22.484], [8.822, 2.064, 22.773], [2.289, 7.283, 16.384], [7.069, 3.181, 22.486], [3.575, 0.653, 22.293], [5.324, 8.751, 24.302], [6.716, 5.103, 16.912], [7.068, 5.904, 22.293], [4.717, 4.626, 16.767], [7.071, 8.432, 22.483], [3.44, 8.14, 18.259], [10.573, 5.902, 22.289], [8.822, 7.316, 22.773], [7.072, 4.649, 23.877], [1.86, 9.204, 17.241], [1.693, 4.562, 20.543], [6.983, 6.655, 19.946], [3.194, 0.27, 17.734], [3.562, 8.348, 20.218], [1.826, 3.502, 24.299], [3.574, 5.903, 22.291], [5.327, 0.694, 24.251], [2.592, 1.736, 15.497], [8.825, 5.941, 24.243], [10.565, 4.32, 16.584], [7.589, 3.577, 19.665], [10.574, 3.178, 22.484], [5.323, 7.313, 22.774], [1.825, 2.064, 22.772], [10.574, 4.65, 23.872], [7.847, 5.502, 18.528], [7.079, 0.087, 20.129], [5.238, 7.298, 20.694], [5.322, 2.063, 22.776], [7.072, 0.655, 22.291], [5.616, 6.985, 11.49], [0.278, 2.922, 15.174], [3.176, 7.911, 15.285], [4.408, 6.994, 15.127], [5.947, 4.75, 20.163], [5.629, 6.772, 17.731], [0.344, 0.694, 16.59], [3.235, 3.103, 16.853], [9.571, 2.752, 17.904], [10.322, 6.102, 15.694], [5.884, 0.961, 18.711], [9.64, 7.771, 15.357], [5.387, 0.169, 14.331], [8.252, 9.213, 17.909], [7.169, 6.719, 15.474], [8.441, 4.323, 15.906], [4.943, 1.987, 16.443], [4.519, 0.116, 15.95], [0.55, 8.843, 15.592], [8.369, 8.613, 11.931], [8.504, 0.226, 17.999], [10.683, 0.975, 19.277], [5.963, 6.65, 14.143], [1.56, 2.903, 17.748], [6.489, 9.826, 13.753], [5.6, 9.378, 16.73], [8.568, 8.4, 16.696], [6.02, 8.294, 17.714], [6.304, 4.574, 14.528], [5.874, 2.075, 17.705], [7.853, 2.234, 14.405], [3.638, 6.222, 17.328], [2.364, 4.755, 16.372]]}, "run_times": ["melt and quench of 2 cells with the learned potential PET-MAD, 64 runs (177 atoms): 2,100 to 5,420 s each on 4 vCPUs (AMD EPYC, Intel Xeon).", "r²SCAN relaxation, 127 runs (177 atoms): 115 to 738 s each on 16 vCPUs (AMD EPYC, Intel Xeon).", "HSE06 single point, 4 runs (177 atoms): 435 to 541 s each on 16 vCPUs (AMD EPYC)."]}